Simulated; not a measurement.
{"material": "amorphous Si₇₇Zr₁₅B₈ oxynitride with 55% N", "family": "silicate glasses and oxynitrides", "design": {"base": "Si", "second": "B", "second_percent": 8, "third": "Zr", "third_percent": 15, "fourth": null, "fourth_percent": 0, "nitrogen": 55}, "nominal_atomic_percent": {"B": 3.15, "N": 33.32, "O": 27.26, "Si": 30.35, "Zr": 5.91}, "method": "One cell of this glass, which learned potentials quenched from the melt and DFT then relaxed. One cell's values scatter about the glass's. Springs kept the hot anions from pairing. So fast a quench leaves more disorder than a real glass has, and the composition may really crystallise or unmix. VASP then calculated the cells in r²SCAN+rVV10 at one k-point, without spin. A cell counts as relaxed if no force is over 0.15 eV/Å. A learned potential proposes how the ions follow a strain or a field, and directions in which it slides are pinned. That can leave one cell's modulus a fifth too high. The moduli are Voigt's averages, an upper bound. Neighbours are counted within 1.32 times the cation's usual distance to its three nearest anions, and their means are over the cations. The mean bond length averages each kind of bond's median. The formation energy is from the elements' crystals and molecules, whose runs had their own cutoff and k-meshes, with no correction. The electrons' responses are plain r²SCAN's. The spectrum is of independent electrons on a finer mesh, with the empty bands raised by HSE06's shift. Tauc's line is fitted where α is 30,000 to 200,000 per cm, and no gap is given where it ends well below the cells' lowest transitions. The index is at 633 nm, from ε∞ in a finite field, with that spectrum's dispersion.", "check_against_measurements": {"summary": "Against measurements on dense films and bulk glasses of oxides and oxynitrides, this method's mean error, and its root-mean-square error in a change, were: density 1% low and 5% (45 cases); Young's modulus 18% low and 21% (29 cases); index 1% high and 3% (34 cases); dielectric constant κ 3% low and 37% (76 cases); Tauc gap 13% low and 23% (31 cases, and 1 with no value). Over amorphous materials of all sorts, they were 1% high and 2% for 50 bond lengths, and 1% high and 13% for 53 coordination numbers. No formation energy or thermal conductivity was compared.", "properties": {"density": {"bar": "met", "least_change_taken_as_resolved": "12%"}, "Young's modulus": {"bar": "missed, with an error in a change of 21% (23% among films), against a bar of 11% and 64% for predicting no change", "least_change_taken_as_resolved": "26%"}, "refractive index": {"bar": "missed, with an error in a change of 4.1% among films, against a bar of 3.5% and 19% for predicting no change", "least_change_taken_as_resolved": "7%"}, "dielectric constant κ": {"bar": "missed, with an error in a change of 37% (45% among films), against a bar of 15% and 90% for predicting no change", "least_change_taken_as_resolved": "45%"}, "Tauc gap": {"bar": "missed, with an error in a change of 23%, against a bar of 9% and 39% for predicting no change", "least_change_taken_as_resolved": "26%"}, "mean bond length": {"bar": "missed, with an error in a change of 2.7% among films, against a bar of 2% and 22% for predicting no change", "least_change_taken_as_resolved": "4%"}, "mean coordination number": {"bar": "missed, with an error in a change of 13% (15% among films), against a bar of 10% and 69% for predicting no change", "least_change_taken_as_resolved": "17%"}}}, "caution": "Some of these results are doubtful; see the notes after them.", "atoms_in_the_cell": {"B": 3, "N": 33, "O": 27, "Si": 30, "Zr": 6}, "density_g_per_cm3": 3.008, "youngs_modulus_gpa": 120.718, "mean_coordination": 4.154, "mean_bond_length_angstrom": 1.772, "formation_energy_ev_per_atom": -1.867, "static_dielectric_constant": 7.629, "refractive_index": 1.86, "tauc_gap_ev": 4.034, "bulk_modulus_gpa": 85.861, "shear_modulus_gpa": 47.689, "electronic_dielectric_constant": 3.359, "hse06_gap_between_levels_at_gamma_ev": 3.902, "failures": [], "structure_from_the_learned_potential": {"cubic_cell_side_angstrom": 10.866, "positions_angstrom": {"B": [[10.739, 5.788, 3.643], [9.708, 5.529, 7.599], [6.617, 3.465, 1.14]], "N": [[5.37, 10.32, 1.13], [10.141, 5.114, 2.421], [3.329, 6.14, 10.027], [7.302, 9.21, 8.217], [7.797, 3.499, 2.012], [1.175, 9.525, 4.29], [0.288, 6.499, 10.859], [5.918, 2.254, 0.695], [3.772, 2.538, 5.779], [4.085, 3.201, 9.12], [4.706, 1.269, 3.258], [2.882, 3.644, 3.672], [3.038, 7.961, 3.363], [7.205, 0.864, 2.742], [0.399, 7.049, 3.183], [10.178, 4.202, 7.749], [4.541, 5.59, 2.696], [9.969, 6.422, 6.507], [1.445, 6.797, 8.187], [5.458, 7.664, 4.771], [2.834, 9.823, 0.594], [9.527, 2.243, 3.961], [1.98, 1.072, 3.967], [10.312, 8.784, 7.504], [3.993, 5.761, 5.36], [1.649, 7.383, 5.827], [2.148, 4.635, 6.619], [3.562, 3.549, 0.731], [4.75, 8.869, 9.608], [8.814, 6.134, 8.696], [6.118, 6.804, 9.393], [1.55, 4.401, 9.768], [6.795, 6.323, 6.85]], "O": [[6.066, 10.416, 4.95], [1.474, 1.026, 10.227], [6.969, 4.171, 8.612], [5.59, 7.459, 1.269], [2.36, 0.191, 6.562], [4.246, 0.803, 9.966], [8.871, 1.874, 6.724], [6.947, 8.965, 2.848], [0.406, 2.775, 5.705], [7.342, 6.014, 2.633], [7.222, 8.946, 0.034], [1.951, 5.355, 1.799], [0.329, 4.938, 4.541], [9.407, 10.71, 9.135], [10.672, 0.342, 5.69], [9.456, 2.665, 10.085], [6.92, 2.345, 4.647], [0.601, 2.787, 1.532], [6.127, 4.707, 0.73], [8.587, 5.859, 0.443], [9.433, 8.262, 10.078], [0.797, 9.489, 9.786], [4.11, 6.936, 7.507], [7.162, 1.198, 8.712], [1.368, 2.447, 7.986], [0.662, 10.48, 1.556], [7.99, 8.667, 5.149]], "Si": [[0.54, 6.156, 1.665], [1.556, 6.096, 9.716], [7.891, 10.694, 8.642], [1.368, 10.444, 0.091], [6.177, 0.968, 4.173], [5.803, 0.956, 1.806], [6.593, 8.925, 4.429], [9.94, 1.764, 5.552], [6.47, 8.495, 9.513], [4.431, 7.17, 9.248], [6.318, 8.916, 1.388], [5.321, 6.641, 6.16], [9.502, 6.659, 10.238], [3.26, 4.158, 5.377], [0.374, 7.466, 7.001], [4.169, 6.85, 3.873], [3.218, 4.356, 10.065], [0.76, 3.676, 7.052], [2.536, 6.322, 6.827], [4.242, 10.136, 10.686], [7.103, 5.761, 8.445], [10.248, 9.282, 9.094], [1.345, 0.024, 5.257], [5.925, 5.955, 1.796], [1.555, 7.906, 4.204], [7.994, 2.309, 3.284], [3.395, 1.991, 4.134], [8.515, 5.106, 1.908], [3.295, 4.49, 2.173], [4.507, 2.399, 10.565]], "Zr": [[8.47, 2.884, 8.431], [0.514, 2.735, 10.452], [2.32, 10.146, 2.689], [8.473, 7.84, 6.824], [0.474, 3.186, 3.425], [3.143, 1.714, 7.674]]}}, "structure_relaxed_by_dft": {"cubic_cell_side_angstrom": 10.854, "positions_angstrom": {"B": [[10.733, 5.771, 3.651], [9.703, 5.505, 7.589], [6.619, 3.465, 1.132]], "N": [[5.387, 10.317, 1.096], [10.124, 5.106, 2.424], [3.32, 6.14, 10.017], [7.296, 9.211, 8.201], [7.794, 3.497, 2.009], [1.162, 9.511, 4.308], [0.283, 6.501, 0.001], [5.93, 2.256, 0.674], [3.774, 2.526, 5.766], [4.071, 3.214, 9.103], [4.695, 1.247, 3.24], [2.886, 3.63, 3.666], [3.024, 7.959, 3.343], [7.202, 0.865, 2.736], [0.401, 7.036, 3.194], [10.184, 4.189, 7.764], [4.537, 5.581, 2.691], [9.962, 6.399, 6.498], [1.444, 6.777, 8.171], [5.442, 7.673, 4.767], [2.839, 9.855, 0.604], [9.529, 2.228, 3.959], [1.96, 1.079, 3.969], [10.305, 8.774, 7.481], [3.988, 5.756, 5.344], [1.656, 7.369, 5.822], [2.166, 4.611, 6.623], [3.568, 3.541, 0.731], [4.739, 8.863, 9.596], [8.794, 6.115, 8.686], [6.109, 6.803, 9.38], [1.541, 4.402, 9.781], [6.781, 6.308, 6.839]], "O": [[6.073, 10.423, 4.964], [1.435, 1.014, 10.228], [6.92, 4.163, 8.602], [5.582, 7.461, 1.285], [2.362, 0.195, 6.554], [4.234, 0.82, 9.949], [8.855, 1.88, 6.733], [6.929, 8.977, 2.853], [0.409, 2.763, 5.709], [7.333, 6.012, 2.646], [7.226, 8.92, 0.032], [1.956, 5.357, 1.803], [0.37, 4.907, 4.527], [9.407, 10.71, 9.123], [10.651, 0.337, 5.711], [9.392, 2.663, 10.107], [6.917, 2.354, 4.637], [0.614, 2.802, 1.502], [6.128, 4.713, 0.724], [8.574, 5.87, 0.451], [9.423, 8.258, 10.043], [0.813, 9.446, 9.771], [4.108, 6.915, 7.5], [7.148, 1.204, 8.72], [1.374, 2.433, 8.002], [0.629, 10.415, 1.553], [7.984, 8.658, 5.155]], "Si": [[0.536, 6.147, 1.671], [1.55, 6.094, 9.709], [7.887, 10.69, 8.63], [1.356, 10.415, 0.089], [6.17, 0.974, 4.156], [5.813, 0.955, 1.784], [6.587, 8.927, 4.433], [9.924, 1.761, 5.557], [6.464, 8.493, 9.495], [4.425, 7.167, 9.247], [6.319, 8.916, 1.383], [5.31, 6.634, 6.142], [9.487, 6.658, 10.224], [3.263, 4.144, 5.371], [0.379, 7.455, 6.989], [4.163, 6.857, 3.85], [3.208, 4.357, 10.057], [0.774, 3.659, 7.054], [2.537, 6.302, 6.82], [4.241, 10.139, 10.664], [7.08, 5.75, 8.44], [10.249, 9.278, 9.064], [1.331, 0.023, 5.264], [5.919, 5.953, 1.796], [1.551, 7.894, 4.203], [7.999, 2.301, 3.273], [3.395, 1.978, 4.124], [8.503, 5.104, 1.913], [3.296, 4.482, 2.166], [4.516, 2.41, 10.539]], "Zr": [[8.44, 2.895, 8.432], [0.484, 2.73, 10.399], [2.28, 10.142, 2.687], [8.458, 7.798, 6.819], [0.493, 3.163, 3.405], [3.16, 1.71, 7.661]]}}, "notes_on_the_results": {"known_limit": "Over the 6 cells of amorphous Si₇₇Zr₁₅B₈ oxynitride with 55% N, 2 of the 18 B atoms have only two neighbours. The learned potential's fast quench often leaves such atoms, so boron's coordination here, and the properties that depend on it, needn't be a real glass's."}, "run_times": ["melt and quench on the learned potential PET-MAD-S 1.6 (with VASP's single points, to correct its pressure), 6 runs (99 atoms): 5,395 to 7,620 s each on 4 vCPUs (AMD EPYC).", "r²SCAN+rVV10 relaxation in VASP, 6 runs (99 atoms): 202 to 501 s each on 16 vCPUs (AMD EPYC).", "r²SCAN response to a field in VASP, 4 runs (99 atoms): 1,159 to 1,798 s each on 16 vCPUs (AMD EPYC).", "r²SCAN+rVV10 force constants in VASP, 4 runs (99 atoms): 342 to 737 s each on 16 vCPUs (AMD EPYC, Intel Xeon).", "r²SCAN+rVV10 elastic constants in VASP, 5 runs (99 atoms): 531 to 1,674 s each on 16 vCPUs (AMD EPYC).", "HSE06 levels in VASP, 4 runs (99 atoms): 86 to 184 s each on 16 vCPUs (AMD EPYC).", "r²SCAN optical spectrum in VASP, 4 runs (99 atoms): 532 to 585 s each on 16 vCPUs (AMD EPYC).", "r²SCAN+rVV10 elastic constants in VASP, with no result: 894 s on 16 vCPUs (AMD EPYC)."]}